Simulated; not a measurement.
{"reaction": "InEt3 → InHEt2 + C2H4", "what": "β-Hydride elimination from Et in triethylindium, in the gas", "ligands": {"Et": "ethyl"}, "about": "Each species is calculated as one uncharged molecule in vacuum, in its lowest form found, whatever its form in a real solid, liquid or vapour. Molecules are chosen to fill series, and some have never been made.", "series": ["β-Hydride elimination from Et in MEt3, in the gas", "β-Hydride elimination from X in InX3, in the gas", "β-Hydride elimination from Et in InEtZ2, in the gas"], "method": {"program": "The DFT code, in Gaussian basis sets, with all electrons and scalar relativity (X2C).", "structures": "Shapes, conformers and spins were searched with the learned potential OrbMol-v2. The lowest few of each spin were then relaxed in PBE0-D3(BJ), which also gave the harmonic vibrations. That used x2c-TZVPPall on C and H, and the energies' basis on other atoms.", "energies": "Single points on those structures, each with a search for lower electronic states, in x2c-TZVPPall (quadruple zeta from K on) with added diffuse functions, and with no counterpoise correction. Open shells are unrestricted, and so is a singlet where that lowers it. Each species has the spin that is lowest in ωB97M-V, which is the main method. ωB97M(2) is a double hybrid.", "CCSD(T)": "On restricted Hartree–Fock orbitals, in x2c-TZVPPall, plus MP2's change on going to x2c-QZVPPall with added diffuse functions. Hf to Hg instead have cc-pwCVTZ-PP and cc-pwCVQZ-PP, with core potentials. The valence is correlated, with any shells just under it, and the rest is frozen. It isn't extrapolated to a complete basis.", "thermal_terms": "An ideal gas at 1 bar, of rigid rotors with PBE0-D3(BJ)'s unscaled harmonic vibrations. The entropy of modes under about 100 cm⁻¹ is damped by Grimme's formula. Only one conformer counts, so entropies and free energies of floppy molecules are rough. All the methods share these terms, and the spin–orbit shift.", "charges_and_bond_orders": "Intrinsic charges and spin populations come from the DFT code's own form of intrinsic atomic orbitals, and bond orders are Wiberg–Mayer indices in similar orbitals.", "spin_orbit_coupling": "Its shift is that of self-consistent two-component PBE0, in a triple-zeta basis with spin–orbit core potentials on heavy atoms. A light degenerate radical has its first-order lowering instead, and a free F, Cl or Br atom has its hydride's shift plus that lowering (an atom's from the DFT code's built-in PBE atom)."}, "check_against_measurements": "This kind of step is unchecked, as the check had no such case. On 16 measured enthalpies of reductive elimination (of H2, CH4, SiH4 or a halogen, mostly from groups 13 and 14), ωB97M-V is off by a mean of 11 kJ/mol (3.7%), and passes the marks that were set beforehand.", "check_of_the_search": "Of 139 random reactions that were searched again, with 2.5 times the effort and other random starts, 0 of 263 species and 2 of 32 saddles came out over 4 kJ/mol lower. The largest fall in a barrier was 41 kJ/mol (13%). The reaction enthalpies moved by a mean of 0.1 kJ/mol (0.04%). That leaves out 1 whose repeat hadn't ended.", "products_less_reactants": {"enthalpy_at_298_K_kJ_per_mol": {"ωB97M-V": 96.5, "PBE0-D3(BJ)": 110.3, "r²SCAN-D4": 102.1, "ωB97M(2)": 99.9, "CCSD(T)": 97.3}, "agreement": "The 5 values agree on its sign. They span 14 kJ/mol, or 14% of ωB97M-V's.", "its_parts_kJ_per_mol": {"ωB97M-V electronic energy": 114.1, "spin–orbit shift": 0.0, "PBE0-D3(BJ) zero-point energy": -18.9, "heating to 298 K": 1.3}, "PBE0-D3(BJ)_entropy_at_298_K_J_per_mol_K": 152, "ωB97M-V_Gibbs_energy_at_1_bar_kJ_per_mol": {"298 K": 51, "500 K": 18, "700 K": -15}, "D3(BJ)_dispersion's_part_of_PBE0's_value_kJ_per_mol": 8.9}, "barrier": {"path": "One step, in the reactant's spin, in which a hydrogen moves from the ligand's β carbon to the centre, through a four-membered ring. No other mechanism was searched, and one may be faster.", "search": "It's the lowest found in 32 tries with the learned potential OrbMol-v2, refined in PBE0-D3(BJ). Only the potential's own saddle, which lies close by, was followed downhill to both sides.", "check_against_measurements": "This reaction counts as unchecked, as the check had too few cases like it. A check on 9 measured activation energies (of β-hydride elimination from alkyls of B, Al and Ga, and of the decay of SiH4, Si2H6 and GeH4) missed its marks, as only 5 gave a saddle in PBE0. With ωB97M-V added for such saddles, 9 of the same cases give one, and ωB97M-V is off by a mean of 10 kJ/mol (6.3%), and most on Si2H6, whose saddle lies under its products. Its changes between like molecules are 83% off, and too few are clear for a verdict.", "from_the_separate_reactants_to_the_saddle_without_tunnelling": {"enthalpy_at_298_K_kJ_per_mol": {"ωB97M-V": 141.5, "PBE0-D3(BJ)": 137.7, "r²SCAN-D4": 122.8, "ωB97M(2)": 142.1, "CCSD(T)": 140.1}, "agreement": "The 5 values agree on its sign. They span 19 kJ/mol, or 14% of ωB97M-V's.", "its_parts_kJ_per_mol": {"ωB97M-V electronic energy": 154.9, "spin–orbit shift": 0.2, "PBE0-D3(BJ) zero-point energy": -10.6, "heating to 298 K": -3.0}, "PBE0-D3(BJ)_entropy_at_298_K_J_per_mol_K": -26, "ωB97M-V_Gibbs_energy_at_1_bar_kJ_per_mol": {"298 K": 149, "500 K": 152, "700 K": 155}, "D3(BJ)_dispersion's_part_of_PBE0's_value_kJ_per_mol": -5.1}, "saddle_in_PBE0-D3(BJ)": {"imaginary_wavenumber_cm⁻¹": 845, "breaking": [{"bond": "C–H", "length_Å": 1.692, "order": 0.32}, {"bond": "In–C", "length_Å": 2.403, "order": 0.45}], "forming": [{"bond": "In–H", "length_Å": 1.88, "order": 0.53}], "moving_hydrogen's_intrinsic_charge_e": -0.14, "centre's_intrinsic_charge_e": 0.76, "atoms_Å": "In 0.000 0.000 0.000; C -0.076 2.306 1.046; C -0.166 2.372 -0.348; H 0.059 0.760 1.719; H 0.853 2.561 1.540; H -0.962 2.450 1.651; H 0.710 2.629 -0.929; H -1.130 2.517 -0.817; C -3.032 0.212 0.545; C -2.048 -0.651 -0.226; H -4.062 -0.140 0.424; H -2.813 0.215 1.615; H -3.011 1.252 0.209; H -2.097 -1.689 0.110; H -2.280 -0.653 -1.293; C 3.028 0.580 0.174; C 2.069 -0.401 -0.479; H 4.070 0.353 -0.075; H 2.841 1.607 -0.148; H 2.943 0.563 1.263; H 2.283 -1.423 -0.160; H 2.168 -0.382 -1.566"}}, "rates": {"method": "Transition-state theory for this one path, with no tunnelling or recrossing. It's capped where the step or its reverse would outrun the collisions of hard spheres 5 Å across. It's the forward rate alone, in the high-pressure limit, so a small molecule at a reactor's pressure can be far slower, and a surface far faster. The rates aren't checked against measurements, and an error of 10 kJ/mol changes one 8-fold at 300 °C. The methods share their entropies, whose error can be tenfold too, and isn't in the spread.", "200 °C": {"log10_of_the_rate_per_s": {"ωB97M-V": -3.8, "PBE0-D3(BJ)": -3.4, "r²SCAN-D4": -1.7, "ωB97M(2)": -3.9, "CCSD(T)": -3.6}, "spread_across_methods_in_powers_of_ten": 2.1, "in_ωB97M-V": {"set_by": "the saddle", "ΔH_kJ_per_mol": 141, "log10_of_the_prefactor_of_exp(−ΔH/RT)_per_s": 11.8}}, "300 °C": {"log10_of_the_rate_per_s": {"ωB97M-V": -0.9, "PBE0-D3(BJ)": -0.6, "r²SCAN-D4": 0.8, "ωB97M(2)": -1.0, "CCSD(T)": -0.8}, "spread_across_methods_in_powers_of_ten": 1.8, "in_ωB97M-V": {"set_by": "the saddle", "ΔH_kJ_per_mol": 141, "log10_of_the_prefactor_of_exp(−ΔH/RT)_per_s": 11.9}}, "400 °C": {"log10_of_the_rate_per_s": {"ωB97M-V": 1.1, "PBE0-D3(BJ)": 1.4, "r²SCAN-D4": 2.6, "ωB97M(2)": 1.1, "CCSD(T)": 1.2}, "spread_across_methods_in_powers_of_ten": 1.5, "in_ωB97M-V": {"set_by": "the saddle", "ΔH_kJ_per_mol": 141, "log10_of_the_prefactor_of_exp(−ΔH/RT)_per_s": 12.1}}}, "species": [{"species": "InEt3", "name": "triethylindium", "formula": "C6H15In", "spin": "singlet", "starts_relaxed": {"by the learned potential": 32, "by DFT, until clearly higher": 3}, "in_PBE0-D3(BJ)": {"bonds_to_the_centre": [{"ligand": "Et", "count": 3, "distances_Å": {"In–C": 2.179}, "bond_order": 0.83, "relaxed_force_constant_N_per_m": 174, "ligand's_intrinsic_charge_e": -0.31}], "angles_degrees": {"C–In–C": [120]}, "centre's_charge_e": {"intrinsic": 0.94, "Bader": 1.2}, "dipole_moment_D": 0.06, "highest_filled_level_eV": -6.42, "orbital_gap_eV": 5.51, "zero_point_energy_kJ_per_mol": 505.0, "entropy_at_298_K_J_per_mol_K": 463, "strongest_harmonic_infrared_bands_[cm⁻¹,km/mol]": [[484, 91], [3023, 200], [3037, 52], [3084, 103], [3106, 122]], "atoms_Å": "In 0.000 0.000 0.000; C -1.177 2.696 1.109; C 0.153 2.005 0.838; H -1.796 2.124 1.804; H -1.046 3.693 1.542; H -1.763 2.819 0.195; H 0.740 1.920 1.759; H 0.771 2.600 0.158; C -1.951 -2.257 -0.988; C -1.944 -0.967 -0.178; H -2.946 -2.712 -1.033; H -1.630 -2.090 -2.019; H -1.274 -3.004 -0.567; H -2.639 -0.236 -0.601; H -2.301 -1.150 0.841; C 3.069 -0.205 -0.645; C 1.798 -1.044 -0.652; H 3.945 -0.779 -0.968; H 2.990 0.657 -1.312; H 3.292 0.187 0.350; H 1.909 -1.920 -0.004; H 1.600 -1.446 -1.650"}}, {"species": "InHEt2", "name": "diethylhydridoindium", "formula": "C4H11In", "spin": "singlet", "starts_relaxed": {"by the learned potential": 32, "by DFT, until clearly higher": 3}, "in_PBE0-D3(BJ)": {"bonds_to_the_centre": [{"ligand": "H", "count": 1, "distances_Å": {"In–H": 1.742}, "bond_order": 0.91, "relaxed_force_constant_N_per_m": 174, "ligand's_intrinsic_charge_e": -0.2}, {"ligand": "Et", "count": 2, "distances_Å": {"In–C": 2.172}, "bond_order": 0.85, "relaxed_force_constant_N_per_m": 180, "ligand's_intrinsic_charge_e": -0.3}], "angles_degrees": {"C–In–C": [120], "C–In–H": [119, 120]}, "centre's_charge_e": {"intrinsic": 0.8, "Bader": 1.16}, "dipole_moment_D": 0.71, "highest_filled_level_eV": -6.6, "orbital_gap_eV": 5.37, "zero_point_energy_kJ_per_mol": 351.8, "entropy_at_298_K_J_per_mol_K": 396, "strongest_harmonic_infrared_bands_[cm⁻¹,km/mol]": [[434, 72], [484, 88], [1748, 312], [3026, 121], [3109, 77]], "atoms_Å": "In 0.000 0.000 0.000; H -1.297 1.123 -0.298; C 1.102 -2.301 1.824; C -0.084 -1.354 1.696; H 2.045 -1.760 1.932; H 1.009 -2.961 2.693; H 1.207 -2.942 0.946; H -1.022 -1.912 1.616; H -0.189 -0.736 2.593; C 1.609 0.864 -2.562; C 1.713 -0.032 -1.335; H 1.465 1.911 -2.288; H 2.507 0.813 -3.185; H 0.763 0.587 -3.195; H 1.876 -1.075 -1.624; H 2.585 0.238 -0.730"}}, {"species": "C2H4", "name": "ethylene", "formula": "C2H4", "smiles": "C=C", "spin": "singlet"}], "run_times": ["search over shapes, conformers and spins, with the learned potential OrbMol-v2, 3 runs (6 to 22 atoms): 14 to 313 s each on 4 vCPUs (AMD EPYC, Intel Xeon).", "PBE0-D3(BJ) relaxations and vibrations, in the DFT code, 2 runs (16 to 22 atoms): 97 to 165 s each on 8 vCPUs (AMD EPYC).", "single points in four functionals, with PBE0's charges and bond orders, in the DFT code, 3 runs (16 to 22 atoms): 56 to 92 s each on 8 vCPUs (AMD EPYC).", "PBE0-D3(BJ) relaxations and vibrations, in the DFT code (6 atoms): 10 s on 4 vCPUs (AMD EPYC).", "single points in four functionals, with PBE0's charges and bond orders, in the DFT code (6 atoms): 17 s on 4 vCPUs (AMD EPYC).", "PBE0 single points without and with spin–orbit coupling, in the DFT code, 2 runs (22 atoms): 8 to 9 s each on 8 vCPUs (AMD EPYC).", "CCSD(T) in a triple-zeta basis, and MP2 in a quadruple-zeta one, in the DFT code, 2 runs (22 atoms): 159 to 199 s each on 32 vCPUs (AMD EPYC).", "PBE0 single points without and with spin–orbit coupling, in the DFT code, 2 runs (6 to 16 atoms): 3 to 7 s each on 4 vCPUs (AMD EPYC).", "CCSD(T) in a triple-zeta basis, and MP2 in a quadruple-zeta one, in the DFT code (16 atoms): 68 s on 16 vCPUs (AMD EPYC).", "CCSD(T) in a triple-zeta basis, and MP2 in a quadruple-zeta one, in the DFT code (6 atoms): 5 s on 4 vCPUs (AMD EPYC).", "search for the saddle point, with the learned potential OrbMol-v2 (22 atoms): 425 s on 4 vCPUs (AMD EPYC).", "PBE0-D3(BJ) saddle search and vibrations, in the DFT code (22 atoms): 121 s on 8 vCPUs (AMD EPYC)."]}